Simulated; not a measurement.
{"formula": "Rb2LiVO4", "space_group": "Cmc2_1", "property": "effective masses", "method": {"name": "r²SCAN without spin–orbit coupling or phonons, as the bare bands' conductivity masses, averaged over each edge's carriers at 300 K", "program": "The DFT code and BoltzTraP2 26.3.1"}, "notes": ["A carrier's mass is the harmonic mean over directions.", "The distance to the next band is the least at one k-point, among the states within 0.1 eV of the edge.", "Coordinates of k are in the reciprocal axes of the conventional cell.", "The remaining notes are on the crystal's structure and ground state.", "In a chromate or an alkali metal's vanadate, the gap in r²SCAN can be too wide, as four were by 15 to 23% in our tests."], "caution": "Some of these results are doubtful; see the notes after them.", "structure": {"cell": {"a": 5.859, "b": 11.684, "c": 7.878}, "sites": [["Rb", "4a", 0, 0.062, 0], ["Rb", "4a", 0, 0.3952, 0.1402], ["Li", "4a", 0, 0.2012, 0.4188], ["V", "4a", 0, 0.3091, 0.7008], ["O", "4a", 0, 0.1638, 0.6674], ["O", "4a", 0, 0.3656, 0.5002], ["O", "8b", 0.2385, 0.3535, 0.8074]], "relaxed_in": "r²SCAN", "starting_structure": "a measured one from the Crystallography Open Database"}, "values": {"electron_mass_mₑ": 9.3, "electron_masses_by_direction_mₑ": {"along c": 5.0, "along a": 12, "along b": 24}, "electron_density_of_states_mass_mₑ": 10, "effective_density_of_conduction_states_at_300_K_per_cm3": 8.2e+20, "conduction_bottom_at": "zone-boundary point k = (0.5, 0.5, 0)", "distance_to_the_next_conduction_band_eV": 0.02, "hole_mass_mₑ": 5.5, "hole_masses_by_direction_mₑ": {"along a": 2.4, "along c": 8.7, "along b": 40}, "hole_density_of_states_mass_mₑ": 6.6, "effective_density_of_valence_states_at_300_K_per_cm3": 4.2e+20, "valence_top_at": "zone-boundary point k = (0, 1, 0)", "distance_to_the_next_valence_band_eV": 0.0}, "ground_state": {"method": "r²SCAN", "program": "dft", "energy_above_hull_meV_per_atom": 0, "magnetic_order": "none"}, "notes_on_the_results": {"on_the_method": {"known_error": "We have no test on bands as narrow as its electrons' and holes', whose masses depend strongly on the functional, and whose real carriers often hop as small polarons."}}, "run_times": {"this_property": ["r²SCAN single point with band energies, 4 runs (16 atoms, 45 k-points): from 7 s (bands at 51 k-points) to 33 s (bands at 320 k-points) on 16 vCPUs (AMD EPYC), summing to 95 s.", "r²SCAN single point with band energies (16 atoms, 45 k-points, bands at 42 k-points): 24 s on 4 vCPUs (AMD EPYC).", "BoltzTraP2, band interpolation and Boltzmann transport (16 atoms, 10 bands, 312 irreducible k-points): 7 s on 4 vCPUs (Intel Xeon).", "Together these used 27 vCPU-minutes."]}}